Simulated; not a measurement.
{"formula": "NaRhO2", "space_group": "R-3m", "property": "orbital make-up of the electronic states", "method": {"name": "r²SCAN, with Löwdin's projections of the states", "program": "our DFT code", "known_error": "In our tests on 61 crystals, our DFT code and VASP agreed within 0.05 eV on a centre and 1 point on a share nine times in ten, but another choice of orbitals often changes a share by 10 to 60% of itself, and typically moves a centre by 0.1 eV, or by 0.3 for an early metal's d and 0.7 for a metal's p."}, "notes": ["Our DFT code projects the states on free atoms' orbitals, made orthogonal by Löwdin's method, and our own script averages over energy, so counts and shares are approximate.", "A shell's centre is the mean energy of the middle 80% of its filled states, over all its element's atoms, and its marks are the means around their 10% and 90% points. Its count includes its share of the bonds, so a formally empty shell has one too.", "What a shell has below the lowest energy that is counted, as in the 2s bands of N, O and F, is left out, so its count can be short.", "Energies are from the valence-band top, and states are counted down to −12 eV. A shell may have gaps between its marks, so its centre is a mean and needn't be a level. Weight in a distant band can pull a mark far out, and the centre too.", "The shares of the highest filled and the lowest empty state are means over any states that are degenerate with them. Those within 0.3 eV can differ, since a flatter band nearby can outweigh that state.", "The rest of the states lies in shells that aren't named, such as most elements' outer s, or in no orbital, as between the atoms. Most metals' empty p shells aren't projected on, so their neighbours' counts and shares take in part of that weight.", "The remaining notes are on the crystal's structure and ground state.", "In our tests on compounds of Rh, Ir, Pd, Pt or Au with oxygen or a halogen, the gap in r²SCAN was typically 30 to 50% narrower than HSE06's, which may itself be too wide."], "structure": {"cell": {"a": 3.116, "c": 15.318}, "sites": [["Na", "3a", 0, 0, 0], ["Rh", "3b", 0, 0, 0.5], ["O", "6c", 0, 0, 0.2337]], "relaxed_in": "r²SCAN", "starting_structure": "a measured one from the Crystallography Open Database"}, "values": {"filled_shells": {"Rh 4d": {"electrons_per_atom": 7.4, "centre_eV": -2.36, "lower_mark_eV": -6.1, "upper_mark_eV": -0.3}, "O 2p": {"electrons_per_atom": 5.0, "centre_eV": -4.4, "lower_mark_eV": -6.3, "upper_mark_eV": -1.4}}, "shares_within_0.3_eV_of_the_valence_band_top_percent": {"Rh 4d": 65, "O 2p": 32, "the rest": 3}, "shares_within_0.3_eV_of_the_conduction_band_bottom_percent": {"Rh 4d": 60, "O 2p": 22, "the rest": 18}, "shares_of_the_highest_filled_state_percent": {"Rh 4d": 60, "O 2p": 36, "the rest": 4}, "shares_of_the_lowest_empty_state_percent": {"Rh 4d": 61, "O 2p": 17, "the rest": 21}}, "ground_state": {"method": "r²SCAN", "program": "our DFT code", "energy_above_hull_meV_per_atom": 0, "magnetic_order": "none"}, "run_times": {"this_property": ["Our DFT code, r²SCAN single point with density of states (4 atoms, 10×10×10 k-mesh, 21×21×21 k-mesh for the density of states): 14 s on 4 vCPUs (AMD EPYC)."]}}